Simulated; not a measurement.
{"formula": "Zn2Sn2As3P", "space_group": "C2", "property": "point defect", "of": {"defect": "Li on Zn's site"}, "method": {"name": "HSE06 supercell at one k-point, with the atoms held where r²SCAN+rVV10 left them after a search in PBEsol, and corrected for its size", "program": "VASP 6.6.1, with our DFT code for the band gap and the permittivities, and pydefect 0.10.1 for the correction", "known_error": "Only two deep acceptors' levels were checked, which were 0.06 and 0.13 eV deeper than measured."}, "notes": ["Charges from +1 to −1 were calculated, in a supercell of 48 atoms whose images lie 10.8 Å apart. There, at one mean-value k-point, away from Γ, VASP relaxed eight defect structures with PBEsol, and then, with r²SCAN+rVV10, the best at each charge that the defect held. A relaxation stops, often at its first step in the second functional, once it is predicted to gain under 4 meV more in the first or 8 meV in the second, and that gain is counted. One that runs out of steps may have up to 50 meV left. The size correction (after Kumagai and Oba) uses a static permittivity of 14.5 to 15.1 by axis.", "Only the nearest neighbours are listed, so longer bonds may be left out.", "A shallow level's depth isn't the hybrid's own, since the model takes its mass and permittivity from the study in r²SCAN."], "caution": "Some of these results are doubtful; see the notes after them.", "values": {"host_band_gap_eV": 0.97, "stable_charges": [0, -1], "transition_levels": [{"charges": "0/-1", "above_valence_band_eV": 0.02, "below_conduction_band_eV": 0.95, "kind": "shallow acceptor"}]}, "structure": {"cell": {"a": 12.968, "b": 5.792, "c": 5.775, "beta": 116.44}, "sites": [["Zn", "4c", 0.1206, 0, 0.8604], ["Sn", "4c", 0.1244, 0.4877, 0.3776], ["As", "2a", 0, 0.7662, 0], ["As", "4c", 0.2499, 0.7416, 0.7769], ["P", "2b", 0, 0.2252, 0.5]], "relaxed_in": "r²SCAN+rVV10", "starting_structure": "a calculated one from the Open Quantum Materials Database"}, "ground_state": {"method": "r²SCAN+rVV10", "program": "our DFT code", "energy_above_hull_meV_per_atom": 2, "magnetic_order": "none"}, "notes_on_the_results": {"notes": ["VASP then ran HSE06 on two of the defect's structures and on the perfect cell, with the atoms held. Those are the states that were stable in r²SCAN or might become so, and the hybrid hasn't tested any other charge. The valence-band top is the perfect cell's highest level, moved by r²SCAN's step from its k-point to the true top, and the gap of 1.0 eV is HSE06's by our DFT code. These values leave out spin–orbit coupling, which narrows the ground state's gap by 0.07 eV.", "As the Fermi level rises through the gap, the defect's charge goes from 0 to −1. (0/−1) is shallow: no deeper state of its hole was found, and a hydrogen-like model with a calculated band mass of 0.26 free-electron masses binds it by roughly 0.017 eV. No positive state was found to be stable in the gap.", "Counting from the valence-band top, the study from r²SCAN+rVV10's energies, in the same gap, has (0/−1) shallow, about 0.017 eV from the valence-band top by a hydrogen-like model.", "At a charge of −1, it has 1 P at 2.38 Å and 3 As at 2.45 Å, where Zn had 1 P at 2.36 Å and 3 As at 2.46 Å.", "In HSE06 some of the charge is in a band at a charge of 0, so that state is left out.", "These further numbers aren't settled. A state at a charge of 0 isn't counted, since some of the charge is in a band. If it is counted, then by HSE06's own states, at 0 and −1, (0/−1) lies 0.04 eV above the valence-band top. The energy of so spread a hole depends on the cell. At its one k-point, the perfect crystal's highest filled level lies 0.23 eV below the valence-band top, and the hole gains up to 0.11 eV by exchange with itself.", "The remaining notes are on the crystal's structure and ground state.", "At its size, the gap in r²SCAN+rVV10 is typically 20 to 40% too narrow, by our tests, and can be under half the real one."]}, "run_times": {"this_property": ["Our DFT code, r²SCAN single point, 2 runs (8 atoms): 11 s (48 k-points) and 22 s (200 k-points) on 4 vCPUs (AMD EPYC).", "Our DFT code, r²SCAN single point with band energies (8 atoms, 135 k-points, bands at 172 k-points): 15 s on 16 vCPUs (AMD EPYC).", "Our DFT code, r²SCAN single point with band energies, 2 runs (8 atoms): 12 s (5×5×5 k-mesh, bands at 4 k-points) and 19 s (135 k-points, bands at 5 k-points) on 4 vCPUs (AMD EPYC).", "Our DFT code, HSE06 single point with band energies (8 atoms, 75 k-points, bands at 3 k-points): 1.9 min on 16 vCPUs (AMD EPYC).", "Our DFT code, r²SCAN DFPT Γ-point phonons, permittivity and Born charges with their ground state (8 atoms, 200 k-points, further k-points of its own for the field's response): 3.7 min on 16 vCPUs (AMD EPYC).", "pydefect, finite-size charge corrections, 8 runs: 2 to 3 s each on 4 vCPUs, summing to 20 s.", "Its runs, timed or not, include those on the perfect crystal, and the semilocal search for the defect's structures."]}}